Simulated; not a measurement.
{"molecule": "MgH(OiPr)", "what": "The cross section and rate for the ionisation of hydrido(isopropoxo)magnesium by electrons, with its polarisability, in the gas", "formula": "C3H8MgO", "ligands": {"OiPr": "isopropoxo"}, "about": "Each species is calculated as one molecule in vacuum, in its lowest form found. Molecules are chosen to fill series, and some have never been made.", "series": ["The ions of MH(OiPr), in the gas", "The ions of Mg(OiPr)X, in the gas", "The ions of MgHX, in the gas", "The ions of MgH₂₋ₙ(OiPr)ₙ, in the gas"], "method": {"structure": "The lowest form found of the neutral, a singlet, from starts that the learned potential OrbMol-v2 proposed. It was relaxed in ωB97X-D3(BJ), in PySCF.", "cross_section": "The binary-encounter-Bethe (BEB) model of Kim and Rudd (Phys. Rev. A 50, 3954), a formula with no fitted constant, on the binding and kinetic energies of Hartree–Fock orbitals from PySCF 2.15.1. Those are in def2-TZVP. The level with the largest share (95%) of the orbital that ωB97X-D3(BJ)'s ion lacks is moved to ωB97M-V's vertical ionisation energy, as is any that lies above that, and the others keep Hartree–Fock's energies, which are often too deep. The rates depend strongly on those levels, so they're rougher than the peak. It's the total over all the ions that a collision gives, but leaves out excitation followed by autoionisation. Orbitals of like energies are listed together. Atoms beyond Ne have that basis uncontracted, and SBKJC core potentials, after Huo and Kim (Chem. Phys. Lett. 319, 576). Ionisation from those cores is left out.", "on_G₀W₀'s_levels": "The same sum, on ωB97X-D3(BJ)'s orbitals in that basis, with their binding energies from PySCF's G₀W₀ (density-fitted, by analytic continuation), and with no level moved. Each estimates a band of the photoelectron spectrum, without spin–orbit coupling, though beyond about 20 eV a real band often breaks up into satellites. Levels that DFT puts deeper than 40 eV only keep DFT's energies, and are marked so. A level's make-up is Löwdin's, in the free atoms' orbitals.", "dipole_and_polarisability": "ωB97M-V without its VV10 term, in PySCF, with all electrons in x2c-TZVPPall and diffuse functions. The polarisability is the electronic part alone, from the dipole in small static fields."}, "checks_against_measurements": ["On 13 measured peak cross sections of main-group molecules (etchants, CO2 and halides of Si, Ga, Ge and Sn), BEB on Hartree–Fock's levels is off by a mean of 1.54 Å² (20.6%), and it misses the limits that were set beforehand (20% in values, 50% in their differences, and 85% of those with the right sign). Its mean signed error is -9.8%, and its largest is 3.71 Å². Its differences between related molecules are 38% off, and 10 of the 11 that are clearly not zero have the right sign. On those 13, BEB on G₀W₀'s levels is off by 22.7%, and misses the limits too. On 7 more (alcohols, oxides of nitrogen and C2H2), which are too few to judge, the two are off by 12.5% and 20.6%, or 16.1% and 19.5% with a rough value for SiMe4.", "The rates, and the cross sections away from the peak, aren't checked.", "On 240 measured photoelectron bands up to 20 eV, of 50 small closed-shell molecules with no metal (matched in order), G₀W₀ is off by a mean of 0.24 eV (1.6%) and at most 1.0 eV, which passes the limit of 3% that was set beforehand. On 58 measured first bands of closed shells, many with heavy atoms, G₀W₀ is off by a mean of 0.15 eV (1.3%) and at most 0.5 eV, which passes the limit of 3% that was set beforehand. Radicals' aren't checked.", "On 16 measured polarisabilities (of hydrides, halides, three metallocenes and OsO4), ωB97M-V is off by a mean of 0.31 Å³ (3.6%), which passes the limit of 6% that was set beforehand, as do its trends. It had no case like this one, so this counts as unchecked."], "vertical_ionisation_energy_eV": {"ωB97M-V": 9.33, "PBE0-D3(BJ)": 9.13, "r²SCAN-D4": 8.94, "B2GP-PLYP-D3(BJ)": 9.46, "CCSD(T)": 9.51}, "Hartree–Fock_orbitals_[binding_eV,kinetic_eV,electrons]": [[10.8, 46.9, 2, "moved to the ionisation energy"], [10.8, 52.4, 2], [10.9, 11.8, 2], [13.4, 34.3, 4], [14.1, 36.9, 2], [14.3, 26.9, 2], [15.6, 33.7, 2], [16.2, 33.4, 2], [17.2, 32.7, 2], [20.9, 39.7, 2], [25.0, 35.0, 2], [27.5, 40.8, 2], [34.8, 67.7, 2], [305.3, 436.0, 6], [557.5, 794.4, 2]], "BEB_cross_section_Å²": {"10 eV": 0.0806, "12 eV": 0.612, "15 eV": 1.98, "20 eV": 4.92, "30 eV": 9.01, "50 eV": 12.2, "70 eV": 12.9, "100 eV": 12.5, "200 eV": 9.83, "500 eV": 5.74, "1000 eV": 3.47}, "its_peak": {"eV": 72, "Å²": 12.9}, "BEB_rate_coefficient_for_Maxwellian_electrons_m³_per_s": {"kT = 2 eV": {"value": 3.4e-16, "with_the_methods'_highest_and_lowest_ionisation_energies": [3.2e-16, 3.8e-16]}, "kT = 3 eV": {"value": 2.7e-15, "with_the_methods'_highest_and_lowest_ionisation_energies": [2.6e-15, 2.9e-15]}, "kT = 5 eV": {"value": 1.8e-14, "with_the_methods'_highest_and_lowest_ionisation_energies": [1.7e-14, 1.8e-14]}, "kT = 10 eV": {"value": 9.1e-14, "with_the_methods'_highest_and_lowest_ionisation_energies": [9e-14, 9.3e-14]}}, "on_G₀W₀'s_levels": {"G₀W₀_levels_[binding_eV,kinetic_eV,electrons,make-up]": [[9.7, 53.4, 4, "70% O 2p"], [10.7, 11.0, 2, "76% H 1s"], [12.6, 34.0, 4, "52% C 2p, 33% H 1s"], [13.3, 37.7, 2, "46% C 2p, 25% H 1s"], [13.6, 27.4, 2, "59% C 2p, 38% H 1s"], [14.5, 32.6, 2, "63% C 2p"], [15.1, 33.4, 2, "56% C 2p"], [15.9, 32.9, 2, "50% C 2p, 22% O 2p"], [18.9, 40.8, 2, "27% H 1s, 25% C 2s"], [22.2, 35.8, 2, "48% C 2s, 33% H 1s"], [24.0, 42.7, 2, "49% C 2s, 22% H 1s"], [29.4, 67.2, 2, "62% O 2s"], [279.4, 435.5, 6, "99% C 1s", "DFT's"], [521.3, 793.8, 2, "100% O 1s", "DFT's"]], "BEB_cross_section_Å²": {"10 eV": 0.0653, "12 eV": 0.735, "15 eV": 2.44, "20 eV": 5.78, "30 eV": 10.2, "50 eV": 13.6, "70 eV": 14.2, "100 eV": 13.6, "200 eV": 10.7, "500 eV": 6.2, "1000 eV": 3.74}, "its_peak": {"eV": 70, "Å²": 14.2}, "BEB_rate_coefficient_for_Maxwellian_electrons_m³_per_s": {"kT = 2 eV": 4e-16, "kT = 3 eV": 3.3e-15, "kT = 5 eV": 2.1e-14, "kT = 10 eV": 1e-13}, "agreement": "Its first level, at 9.66 eV, is 4% above ωB97M-V's vertical ionisation energy. Its peak is 10% above that on Hartree–Fock's levels, and its rate at kT = 3 eV is 20% above theirs."}, "in_ωB97M-V": {"dipole_moment_D": 0.19, "mean_polarisability_Å³": 10.6}, "atoms_in_ωB97X-D3(BJ)_Å": "Mg 0.000 0.000 0.000; H 0.357 -0.362 1.613; C 0.084 -0.363 -3.916; C -0.693 0.604 -3.022; C -2.202 0.467 -3.229; O -0.365 0.401 -1.683; H -0.128 -0.185 -4.983; H 1.167 -0.246 -3.754; H -0.191 -1.404 -3.676; H -0.404 1.637 -3.308; H -2.744 1.174 -2.580; H -2.486 0.671 -4.275; H -2.528 -0.556 -2.974", "run_times": ["ωB97X-D3(BJ) relaxations of a neutral species, with its vibrations, and its single points in four functionals and with spin–orbit coupling, and its ions at that structure, its Hartree–Fock orbitals and its dipole in small fields, in PySCF (13 atoms): 409 s on 4 vCPUs (AMD EPYC).", "ωB97X-D3(BJ) single points of a neutral and its cation, with the neutral's Hartree–Fock orbitals and G0W0 levels, in PySCF (13 atoms): 47 s on 4 vCPUs (AMD EPYC)."]}